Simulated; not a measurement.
{"formula": "Yb2Fe3Si5", "space_group": "P4/mnc", "property": "relaxed structure and formation energy", "method": {"name": "r²SCAN", "program": "our DFT code", "known_error": "On magnetic metals in our tests, it missed measured formation enthalpies by 0.08 eV per atom and volumes by 2% on average. Its competing phases and elements may have used any of our builds. Put on one zero, their energies agreed within 0.13 meV per atom in nine of ten, but about one magnetic run in fifty ended in another state."}, "notes": ["A learned potential took the relaxation's first steps, and DFT finished it. No distortion of lower symmetry was looked for, except any that an order of spins or orbitals brings, so the crystal may be unstable against one.", "The values with spin–orbit coupling rest on a further run, with no atom moved and the spins started along c. All the others leave it out. In our tests on six compounds, our DFT code and VASP differed by 0.01 eV per atom on average in the coupling's effect on the formation energy.", "The hull is built from a list of measured and predicted phases of these elements, in the same method. Most of those were relaxed by a learned potential and then loosely by DFT, which in a few left the potential's cell as it was.", "In our tests the cohesive energies of 22 transition metals missed by 0.4 eV per atom on average, and a compound carries its elements' errors in proportion.", "The states at the Fermi level are averaged over about 0.1 eV.", "A label such as Fe1 counts that element's sites, in the structure's order.", "The formation energy is relative to fcc Yb, ferromagnetic bcc Fe and diamond Si.", "Our list of phases has no other structure of this formula, so none was compared.", "r²SCAN binds trivalent Yb too weakly, by about 0.6 eV for each Yb atom beyond its usual error, and divalent YbCl₂ by 0.4, in our tests against measurement. It also puts Yb's filled 4f levels too high, which narrows the gap of a compound of divalent Yb or closes it. r²SCAN puts the magnetic metals Cr, Fe and Co too low in energy beside many of their compounds, so one that has been made can seem unstable, most of all where that element is among its competing phases. In our tests, the formation energies of CoSb, Co₂P, Zr₂Co, HfCo₂, FeGe, FeSi and Cr₃Si lay about 0.1 to 0.2 eV per atom above measured ones, but those of Pt's alloys with Cr or Fe (CrPt₃, FePt, FePt₃ and Fe₃Pt) lay about as far below.", "r²SCAN can give a metal moments that are too large, or that the real one lacks, and can choose the wrong order."], "caution": "Some of these results are doubtful; see the notes after them.", "values": {"formation_energy_eV_per_atom": -0.485, "energy_above_hull_meV_per_atom": 0, "cohesive_energy_eV_per_atom": 4.62, "band_gap_eV": 0.0, "states_at_fermi_level_per_eV_per_atom": 0.57, "unenhanced_sommerfeld_coefficient_mJ_per_K2_per_mol_of_atoms": 1.34, "density_g_per_cm3": 7.55, "volume_Å3_per_atom": 14.39, "magnetic_order": "ferrimagnetic", "kind_of_order_is_decided_in_this_method": false, "net_moment_μB_per_formula_unit": 0.66, "formation_energy_with_spin_orbit_eV_per_atom": -0.5, "band_gap_with_spin_orbit_eV": 0.0, "states_at_fermi_level_with_spin_orbit_per_eV_per_atom": 1.07, "dimensions_of_bonding": 3, "is_polar": false, "nearest_neighbours_Å": {"Fe–Si": 2.31, "Yb–Si": 2.77}, "neighbours": {"Yb": "9 Si at 2.77 to 3.04 Å, 7 Fe at 3.02 to 3.46 Å and 2 Yb at 3.60 Å", "Fe1": "6 Si (4 at 2.36 and 2 at 2.62 Å), 2 Fe at 2.67 Å and 4 Yb at 3.14 Å", "Fe2": "6 Si (1 at 2.31, 4 at 2.34 and 1 at 2.36 Å), 2 Fe at 2.77 Å and 2 Yb at 3.02 Å", "Si1": "4 Fe at 2.34 Å, 2 Si at 2.55 and 2.79 Å and 4 Yb at 2.90 Å", "Si2": "3 Fe (2 at 2.34 and 1 at 2.62 Å), 4 Si (2 at 2.50 and 2 at 2.67 Å) and 4 Yb (2 at 2.99 and 2 at 3.04 Å)", "Si3": "4 Fe (1 at 2.31 and 3 at 2.36 Å), 2 Si at 2.50 Å and 3 Yb (1 at 2.77 and 2 at 2.84 Å)"}, "lowest_mixture_of_other_formulas": [{"formula": "YbFeSi2", "space_group": "P2_1/m", "share_of_atoms": 0.6, "formation_energy_eV_per_atom": -0.527, "structure_is_by_analogy": true}, {"formula": "YbFe2Si2", "space_group": "I4/mmm", "share_of_atoms": 0.25, "formation_energy_eV_per_atom": -0.478, "structure_is_from": "the Materials Project"}, {"formula": "FeSi2", "space_group": "Cmce", "share_of_atoms": 0.15, "formation_energy_eV_per_atom": -0.284, "structure_is_from": "the Materials Project"}], "energy_above_that_mixture_meV_per_atom": -7}, "structure": {"cell": {"a": 10.376, "c": 5.346}, "sites": [["Yb", "8h", 0.07, 0.2349, 0], ["Fe", "4d", 0, 0.5, 0.25], ["Fe", "8h", 0.3551, 0.6211, 0], ["Si", "4e", 0, 0, 0.2613], ["Si", "8g", 0.1787, 0.6787, 0.25], ["Si", "8h", 0.1861, 0.4756, 0]], "relaxed_in": "r²SCAN", "before_relaxation": {"source": "a calculated one from the Materials Project", "space_group": "P4/mnc", "cell": {"a": 10.425, "c": 5.46}, "sites": [["Yb", "8h", 0.0708, 0.2354, 0], ["Fe", "4d", 0, 0.5, 0.25], ["Fe", "8h", 0.3542, 0.6228, 0], ["Si", "4e", 0, 0, 0.2671], ["Si", "8g", 0.1778, 0.6778, 0.25], ["Si", "8h", 0.1829, 0.476, 0]]}}, "notes_on_the_results": {"notes": ["The relaxed crystal is itself among the listed phases, one from the Materials Project, and the Materials Project or the COD lists a sample in its space group.", "The magnetic order is undecided, since the lowest states are too close to rank with confidence.", "In its magnetic order, a distortion shifts atoms by up to 0.01 Å, which is averaged out in the structure that is given.", "Spin–orbit coupling's change in the states at the Fermi level is so large that it may come from a sharp peak in the density of states, and is then unreliable."]}, "run_times": {"relaxation_and_ground_state": ["The learned potential PET-OMat, first guess at the structure, which DFT may not use (40 atoms): 13 s on 4 vCPUs (AMD EPYC).", "Our DFT code, r²SCAN single point, 39 runs (40 atoms): from 24 s (80 k-points, light settings) to 12 min (80 k-points, spin-polarised, light settings) on 4 vCPUs, summing to 2.8 h.", "Our DFT code, r²SCAN single point, 3 runs (40 atoms, spin-polarised): from 4 s (80 k-points, light settings) to 11 s (192 k-points) on one H100 GPU, summing to 20 s.", "Our DFT code, r²SCAN single point, 14 runs (spin-polarised): from 92 s (40 atoms, 108 k-points, light settings) to 15 min (40 atoms, 80 k-points, light settings) on 16 vCPUs, summing to 68 min.", "Our DFT code, r²SCAN relaxation, 6 runs (spin-polarised): from 88 s (40 atoms, 72 k-points, 5 steps) to 12 min (80 atoms, 36 k-points, 7 steps) on 16 vCPUs, summing to 24 min.", "Our DFT code, r²SCAN relaxation, 2 runs (40 atoms, 72 k-points, spin-polarised): 10 s (5 steps) and 12 s (7 steps) on one H100 GPU.", "Our DFT code, r²SCAN relaxation (40 atoms, 72 k-points, 8 steps): 1.9 min on 4 vCPUs (Intel Xeon 6975P-C).", "Our DFT code, r²SCAN single point, with its SCF unconverged (40 atoms, 80 k-points, spin-polarised, light settings): 53 min on 4 vCPUs (Intel Xeon 6975P-C).", "Our DFT code, r²SCAN single point, with its SCF unconverged, 6 runs (40 atoms, 80 k-points, spin-polarised, light settings): 6.7 to 24 min each on 16 vCPUs, summing to 85 min.", "Our DFT code, r²SCAN single point, 7 runs (40 atoms, 80 k-points, spin-polarised, light settings): 16 to 51 min each on 32 vCPUs (Intel Xeon), summing to 3.1 h.", "Our DFT code, r²SCAN relaxation (40 atoms, 72 k-points, spin-polarised, 11 steps): 96 s on one H100 GPU.", "Our DFT code, r²SCAN single point with band energies (40 atoms, 192 k-points, bands at 76 k-points, spin-polarised): 12 s on one H100 GPU.", "Our DFT code, r²SCAN single point with density of states (40 atoms, 32 k-points, 256-point k-mesh for the density of states, spin-polarised): 82 s on 16 vCPUs (AMD EPYC).", "Our DFT code, r²SCAN+SOC single point with density of states (40 atoms, 32 k-points, 256-point k-mesh for the density of states): 4.4 min on 16 vCPUs (AMD EPYC).", "Together these used 162 vCPU-hours and 2.5 min of an H100."]}}